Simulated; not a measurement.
{"formula": "K2Li2PaSe4", "space_group": "C2/m", "property": "band gap", "method": {"name": "HSE06, without phonons or spin–orbit coupling", "program": "dft", "known_error": "We have no test on such magnets, and in our tests on four magnetic dioxides of actinides HSE06 missed the measured gap by 0.3 eV on average."}, "notes": ["Whether the gap is direct is judged in the zone of the magnetic cell, which is twice as large as the crystal's primitive cell and folds its bands.", "Spin–orbit coupling, which is left out, splits a partly filled f shell, and may change this gap markedly.", "The remaining notes are on the crystal's structure and ground state.", "Few compounds of Pa have been made, so a missing competing phase is likelier than usual.", "A partly filled 5f shell has several states in r²SCAN, and a calculation can end in one that is up to 0.1 eV per atom above the lowest, with another gap and another ranking of the magnetic orders.", "r²SCAN puts the filled 5f levels of protactinium too high and the empty ones too low, so the real gap may be much wider than r²SCAN's.", "r²SCAN+rVV10 can choose the wrong magnetic order, or give one to a crystal that really has none."], "caution": "The crystal's structure or ground state is in some doubt; see the notes after the results.", "values": {"band_gap_eV": 2.24, "gap_type": "direct", "least_direct_gap_eV": 2.24, "band_gap_with_spin_orbit_eV": null}, "structure": {"cell": {"a": 15.361, "b": 4.246, "c": 7.719, "beta": 110.54}, "sites": [["K", "4i", 0.1384, 0, 0.5634], ["Li", "4i", 0.3169, 0, 0.0101], ["Pa", "2a", 0, 0, 0], ["Se", "4i", 0.1979, 0, 0.1778], ["Se", "4i", 0.4833, 0, 0.2401]], "relaxed_in": "r²SCAN+rVV10", "starting_structure": "a calculated one from the Alexandria database"}, "ground_state": {"method": "r²SCAN+rVV10", "program": "dft", "energy_above_hull_meV_per_atom": 3, "band_gap_eV": 0.86, "band_gap_with_spin_orbit_eV": 0.72, "magnetic_order": "antiferromagnetic"}, "notes_on_the_results": {"notes": ["HSE06 with spin–orbit coupling isn't set up here for magnets. The change that the coupling makes in r²SCAN+rVV10 would leave a gap of 2.10 eV, but what it does to this partly filled shell there needn't hold in HSE06.", "The remaining notes are on the crystal's structure and ground state.", "The ground state's moments on protactinium are the spins alone, without the orbital moments that spin–orbit coupling brings. The real moments on protactinium, and their order, may be quite different, or they may vanish."]}, "run_times": {"this_property": ["HSE06 single point with band energies, 2 runs (18 atoms, 3×3×3 k-mesh, bands at 8 k-points, spin-polarised): 13 to 16 min each on 32 vCPUs (Intel Xeon).", "PBEsol+U single point, 2 runs (18 atoms, 8 k-points, spin-polarised): 17 s to 4.5 min each on 4 vCPUs (Intel Xeon).", "PBEsol+U search for the lowest filling of the orbitals (18 atoms, 8 k-points, spin-polarised, light settings): 4.4 min on 4 vCPUs (Intel Xeon).", "Together these used 16 vCPU-hours."]}}